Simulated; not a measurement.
{"formula": "Ba6Ag2O", "space_group": "P2_1/c", "property": "Bader charges", "method": {"name": "r²SCAN, with Bader's analysis of the density", "program": "our DFT code", "known_error": "In our tests on over 100 crystals, our DFT code's and VASP's mean charges of an element differed by 0.01 e in the median, and by about 0.3 e at most, in perchlorates, where our DFT code's match a calculation with all the electrons."}, "notes": ["Sites are numbered by element in the order of the structure's list, and are given only where an element's atoms differ by 0.05 e or more.", "A Bader charge is not an oxidation state: in a salt it's usually smaller, and in an alloy it also counts how the atoms share the space.", "Our own script averages the atoms' charges, and gives any maximum of the density on a bond between two like atoms of a non-metal or metalloid to those atoms.", "Electrons between the atoms, as in an electride, count as an atom's unless the density has a maximum there."], "caution": "The crystal's structure or ground state is in some doubt; see the notes after the results.", "values": {"mean_charges_e": {"Ba": 0.86, "Ag": -1.79, "O": -1.5}, "charges_of_unlike_sites_e": {"Ba1": 0.87, "Ba2": 0.79, "Ba3": 0.94}, "mean_basin_volumes_Å3": {"Ba": 39.8, "Ag": 51.7, "O": 18.0}, "electrons_outside_the_atoms_per_formula_unit": 0.1}, "structure": {"cell": {"a": 7.718, "b": 8.58, "c": 13.233, "beta": 123.94}, "sites": [["Ba", "4e", 0.1174, 0.0288, 0.2322], ["Ba", "4e", 0.2142, 0.7003, 0.0585], ["Ba", "4e", 0.3598, 0.1643, 0.0555], ["Ag", "4e", 0.2946, 0.1045, 0.7495], ["O", "2a", 0, 0, 0]], "relaxed_in": "r²SCAN", "starting_structure": "a calculated one from the Alexandria database"}, "ground_state": {"method": "r²SCAN", "program": "our DFT code", "energy_above_hull_meV_per_atom": 48, "magnetic_order": "none", "kind_of_order_is_decided_in_this_method": false}, "notes_on_the_results": {"notes": ["The density has maxima away from the nuclei, whose 0.10 electrons per formula unit belong to no atom.", "The remaining notes are on the crystal's structure and ground state.", "A rougher run with a net moment of 2 μB held in the primitive cell lay 6.7 meV per atom lower, so a state with moments probably lies lower."]}, "run_times": {"this_property": ["Our DFT code, r²SCAN single point with Bader charges (18 atoms, 126 k-points): 39 s on 16 vCPUs (Intel Xeon)."]}}